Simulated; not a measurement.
{"material": "amorphous AlGaO₃ on Ge", "family": "amorphous insulators on silicon, germanium and other cubic channels", "design": {"channel": "Ge", "host": "Al", "guest": "Ga", "share": 0.5, "nitrogen": 0}, "what": "one periodic stack of amorphous AlGaO₃ and Ge(001), with two interfaces", "formula": "Al30Ga30Ge88O106", "method": "A stack is periodic, with two abrupt interfaces on Ge(001), and has no native oxide, interlayer, hydrogen or fixed charge. The insulator has just enough extra anions to take the electrons of the faces' cut bonds. The insulator was melted and quenched between the faces by the learned potential PET-MAD, with every mass set to 25 u, under restraints that keep the channel whole, its back bonds free of anions, the anions apart and the film unpolarised. Then r²SCAN relaxed it for up to about eight steps at one k-point, with the channel's inner planes held, and lined up the two sides by the potentials at their atoms. The insulator's edges are medians over 6 cells of the glass alone, which PET-MAD quenched and r²SCAN relaxed. They are from PBE0 with 1/ε∞ of exact exchange, in one snapshot of PET-MAD's zero-point and 300 K vibrations. The channel's edges are HSE06's at r²SCAN's lattice, with the valence edge raised as spin–orbit coupling raises r²SCAN's. The code is our DFT code, but for the channel's lattice and spin–orbit shift and the glass's ε∞, which are VASP's.", "check_against_measurements": {"summary": "This method failed its check, against internal photoemission from one group on 12 channels and photoemission from seven groups on silicon. Between channels, a change in the insulator's conduction edge over the channel's valence edge was 0.68 eV off (root mean square), where 0.5 was allowed and predicting no change gives 0.70. A change of insulator was 0.69 eV off for electrons, against 0.64, and 0.87 for holes, against 0.92. Without silica, both were about twice as far off as predicting no change. Against internal photoemission, the conduction edges of insulators other than silica lay 0.5 eV too low on silicon, on average, and 0.5 eV too high on germanium. Barriers for holes were 0.7 eV too high on average, and Al₂O₃'s and HfO₂'s on silicon 0.9 to 2.3 eV too high. Nine of the alloy channels weren't compared, SiGe among them. The channel's gap, which the barrier for electrons subtracts, is unchecked, as are the density, the permittivity and the bonds.", "properties": {}}, "caveats": ["The potential feels no long-range field, and it sets where the ions near the interface end up, and so the interface's dipole. Melting eight pairs again in r²SCAN moved their mean barriers by up to 0.7 eV, and the standard errors leave that out.", "A stack has a gap if r²SCAN gives it over 0.3 eV at its one k-point. The others are averaged in, and the mean is unsound if they are the majority.", "By our own rule, a cell is partly crystallised if its cations' strongest Bragg peak is over half a perfect crystal's. Glassy ones have 0.15 to 0.4 of it, and some lie between.", "The hybrid's gaps of these glasses can miss those of real films by about 2 eV either way. Silica's is 9.9 eV against a measured 8.9 (Afanas'ev and Stesmans, 2000)."], "against_photoemission": "This very pair wasn't compared. In the check's Al₂O₃ on Ge, the insulator's conduction edge over the channel's valence edge is 0.58 eV above one group's measured value, and the barrier for holes is 0.48 eV above what follows from that group's gap of the insulator. This design may miss by another amount.", "this_stack": {"electron_barrier_ev": 1.25, "hole_barrier_ev": 3.959, "r2scan_gap_at_one_k_point_ev": 0.677}, "mean_of_all_stacks": {"electron_barrier_ev": 1.301, "hole_barrier_ev": 3.907, "percent_with_a_gap": 100.0}, "partly_crystallised": false, "strongest_bragg_peak_of_the_cations": 0.264, "mean_atom_of_the_channel_faces": {"bonds_to_insulator_anions": 2.0, "bonds_to_insulator_cations": 0.125, "bonds_along_the_face": 0.0, "share_with_under_four_bonds": 0.062}, "largest_force_left_ev_angstrom": 0.474, "quench_ps": 13.8, "structure_from_learned_potential": {"lattice_angstrom": [[11.361, 0.0, 0.0], [0.0, 11.361, 0.0], [0.0, 0.0, 31.865]], "sites_fractional": [["Ge", 0.9874, 0.9823, 0.459], ["Ge", 0.2638, 0.271, 0.4356], ["Ge", 0.0264, 0.5359, 0.4453], ["Ge", 0.2472, 0.7329, 0.4369], ["Ge", 0.5185, 0.034, 0.4524], ["Ge", 0.7378, 0.2356, 0.4467], ["Ge", 0.5023, 0.5131, 0.4405], ["Ge", 0.7754, 0.7626, 0.4468], ["Ge", 0.1193, 0.3853, 0.3991], ["Ge", 0.3863, 0.1292, 0.3998], ["Ge", 0.1284, 0.8881, 0.4054], ["Ge", 0.3739, 0.6188, 0.393], ["Ge", 0.6302, 0.3757, 0.4019], ["Ge", 0.8809, 0.1201, 0.4065], ["Ge", 0.625, 0.8794, 0.4079], ["Ge", 0.8811, 0.6312, 0.4], ["Ge", 0.9975, 0.2485, 0.3589], ["Ge", 0.2542, 0.0045, 0.3581], ["Ge", 0.0057, 0.7593, 0.3576], ["Ge", 0.2454, 0.4966, 0.3531], ["Ge", 0.506, 0.2548, 0.356], ["Ge", 0.7508, 0.9995, 0.3598], ["Ge", 0.5055, 0.7562, 0.3579], ["Ge", 0.7539, 0.5027, 0.3578], ["Ge", 0.125, 0.125, 0.312], ["Ge", 0.375, 0.375, 0.312], ["Ge", 0.125, 0.625, 0.312], ["Ge", 0.375, 0.875, 0.312], ["Ge", 0.625, 0.125, 0.312], ["Ge", 0.875, 0.375, 0.312], ["Ge", 0.625, 0.625, 0.312], ["Ge", 0.875, 0.875, 0.312], ["Ge", 0.0, 0.0, 0.2674], ["Ge", 0.25, 0.25, 0.2674], ["Ge", 0.0, 0.5, 0.2674], ["Ge", 0.25, 0.75, 0.2674], ["Ge", 0.5, 0.0, 0.2674], ["Ge", 0.75, 0.25, 0.2674], ["Ge", 0.5, 0.5, 0.2674], ["Ge", 0.75, 0.75, 0.2674], ["Ge", 0.125, 0.375, 0.2228], ["Ge", 0.375, 0.125, 0.2228], ["Ge", 0.125, 0.875, 0.2228], ["Ge", 0.375, 0.625, 0.2228], ["Ge", 0.625, 0.375, 0.2228], ["Ge", 0.875, 0.125, 0.2228], ["Ge", 0.625, 0.875, 0.2228], ["Ge", 0.875, 0.625, 0.2228], ["Ge", 0.0, 0.25, 0.1783], ["Ge", 0.25, 0.0, 0.1783], ["Ge", 0.0, 0.75, 0.1783], ["Ge", 0.25, 0.5, 0.1783], ["Ge", 0.5, 0.25, 0.1783], ["Ge", 0.75, 0.0, 0.1783], ["Ge", 0.5, 0.75, 0.1783], ["Ge", 0.75, 0.5, 0.1783], ["Ge", 0.125, 0.125, 0.1337], ["Ge", 0.375, 0.375, 0.1337], ["Ge", 0.125, 0.625, 0.1337], ["Ge", 0.375, 0.875, 0.1337], ["Ge", 0.625, 0.125, 0.1337], ["Ge", 0.875, 0.375, 0.1337], ["Ge", 0.625, 0.625, 0.1337], ["Ge", 0.875, 0.875, 0.1337], ["Ge", 0.0028, 0.9971, 0.0873], ["Ge", 0.2492, 0.2487, 0.0876], ["Ge", 0.0014, 0.4956, 0.0872], ["Ge", 0.2591, 0.743, 0.0882], ["Ge", 0.503, 0.9924, 0.0872], ["Ge", 0.754, 0.2458, 0.0858], ["Ge", 0.5056, 0.4962, 0.0875], ["Ge", 0.7418, 0.7584, 0.0915], ["Ge", 0.1379, 0.3806, 0.0394], ["Ge", 0.3721, 0.1152, 0.0444], ["Ge", 0.14, 0.8743, 0.0452], ["Ge", 0.3766, 0.6132, 0.0419], ["Ge", 0.6384, 0.3786, 0.0407], ["Ge", 0.871, 0.1106, 0.0389], ["Ge", 0.6413, 0.8847, 0.0408], ["Ge", 0.8683, 0.633, 0.0518], ["Ge", 0.0268, 0.2182, 0.0001], ["Ge", 0.2388, 0.0048, 0.9913], ["Ge", 0.9921, 0.7608, 0.0096], ["Ge", 0.2887, 0.4662, 0.9841], ["Ge", 0.4957, 0.2502, 0.0047], ["Ge", 0.7965, 0.9677, 0.9776], ["Ge", 0.5258, 0.7316, 0.0029], ["Ge", 0.7464, 0.5377, 0.998], ["O", 0.2078, 0.301, 0.6209], ["O", 0.4227, 0.4145, 0.8422], ["Ga", 0.2327, 0.7606, 0.606], ["Al", 0.7818, 0.7597, 0.5517], ["O", 0.326, 0.3096, 0.5464], ["Al", 0.8648, 0.3965, 0.6297], ["O", 0.4691, 0.4894, 0.7594], ["O", 0.5934, 0.6441, 0.4487], ["O", 0.4682, 0.7896, 0.9568], ["Al", 0.9776, 0.576, 0.9398], ["Ga", 0.186, 0.7507, 0.6902], ["O", 0.4762, 0.2972, 0.6563], ["O", 0.9866, 0.2437, 0.9473], ["Al", 0.9827, 0.628, 0.6141], ["O", 0.4561, 0.9318, 0.5911], ["Al", 0.1238, 0.9439, 0.5573], ["O", 0.2861, 0.9697, 0.9407], ["O", 0.4954, 0.5128, 0.5011], ["O", 0.553, 0.7782, 0.6475], ["O", 0.8381, 0.782, 0.6714], ["O", 0.0997, 0.3277, 0.5473], ["Ga", 0.546, 0.4642, 0.8082], ["O", 0.1018, 0.7044, 0.639], ["O", 0.3682, 0.6808, 0.8072], ["Ga", 0.5973, 0.0135, 0.7588], ["O", 0.1996, 0.6822, 0.7424], ["O", 0.8607, 0.9598, 0.7335], ["O", 0.2466, 0.4615, 0.7774], ["O", 0.7569, 0.7016, 0.499], ["Al", 0.3379, 0.593, 0.7569], ["Ga", 0.7684, 0.1278, 0.8822], ["O", 0.6599, 0.246, 0.888], ["O", 0.8561, 0.0547, 0.9254], ["O", 0.0503, 0.1629, 0.8775], ["O", 0.0037, 0.99, 0.5934], ["Al", 0.4567, 0.203, 0.6997], ["Al", 0.6869, 0.2597, 0.7517], ["O", 0.2504, 0.5215, 0.5313], ["O", 0.888, 0.6829, 0.5775], ["O", 0.6745, 0.002, 0.8668], ["Ga", 0.716, 0.6074, 0.8548], ["O", 0.9785, 0.3303, 0.7835], ["O", 0.965, 0.3072, 0.6571], ["Ga", 0.5027, 0.7761, 0.5921], ["O", 0.5811, 0.905, 0.7114], ["O", 0.4456, 0.1171, 0.8803], ["Ga", 0.5737, 0.5566, 0.7216], ["O", 0.07, 0.5167, 0.5881], ["O", 0.4699, 0.8368, 0.8632], ["Ga", 0.3761, 0.5434, 0.6543], ["O", 0.2754, 0.2318, 0.8226], ["O", 0.9968, 0.6514, 0.8904], ["O", 0.7059, 0.6494, 0.7135], ["O", 0.632, 0.4709, 0.8704], ["O", 0.4518, 0.0013, 0.5001], ["Ga", 0.2591, 0.3991, 0.8306], ["O", 0.6654, 0.7221, 0.8909], ["O", 0.1224, 0.3189, 0.7115], ["Ga", 0.8675, 0.0886, 0.7648], ["Al", 0.3385, 0.1517, 0.7819], ["O", 0.6254, 0.0763, 0.6375], ["Ga", 0.4784, 0.4689, 0.8939], ["Al", 0.4797, 0.0432, 0.6302], ["Ga", 0.7481, 0.8681, 0.891], ["O", 0.3457, 0.4631, 0.6053], ["O", 0.7256, 0.3305, 0.6382], ["Al", 0.8839, 0.0172, 0.5579], ["O", 0.2148, 0.7742, 0.8775], ["O", 0.0552, 0.6564, 0.9766], ["O", 0.4657, 0.0757, 0.7945], ["O", 0.6596, 0.3451, 0.7999], ["Al", 0.7293, 0.351, 0.8511], ["O", 0.8888, 0.863, 0.4618], ["Al", 0.8588, 0.6156, 0.7023], ["Al", 0.2531, 0.3778, 0.7318], ["O", 0.3622, 0.7102, 0.5733], ["Ga", 0.2591, 0.6837, 0.5255], ["Ga", 0.5203, 0.9941, 0.8444], ["O", 0.1377, 0.1046, 0.6714], ["O", 0.4553, 0.6848, 0.7295], ["O", 0.0625, 0.9334, 0.9037], ["Al", 0.0733, 0.5289, 0.8656], ["Ga", 0.9554, 0.3327, 0.7232], ["O", 0.1806, 0.1898, 0.472], ["Ga", 0.0999, 0.3065, 0.9083], ["O", 0.6071, 0.6297, 0.8108], ["O", 0.3459, 0.2471, 0.7362], ["O", 0.2498, 0.2525, 0.9104], ["Al", 0.5169, 0.7507, 0.9078], ["O", 0.4194, 0.1445, 0.5934], ["Ga", 0.6813, 0.1889, 0.6053], ["Ga", 0.4455, 0.8092, 0.6937], ["O", 0.2275, 0.5389, 0.8613], ["O", 0.3592, 0.3747, 0.4617], ["O", 0.0057, 0.0979, 0.7989], ["Ga", 0.1954, 0.212, 0.5275], ["Al", 0.9986, 0.2383, 0.8302], ["O", 0.3932, 0.0759, 0.677], ["Al", 0.7706, 0.2878, 0.5433], ["Al", 0.3107, 0.667, 0.8597], ["Al", 0.6047, 0.385, 0.6655], ["O", 0.0598, 0.4613, 0.9184], ["O", 0.0788, 0.8486, 0.8097], ["O", 0.7826, 0.909, 0.5539], ["O", 0.8922, 0.544, 0.6512], ["Al", 0.2935, 0.1545, 0.872], ["O", 0.8356, 0.2254, 0.7311], ["O", 0.4747, 0.3553, 0.9307], ["O", 0.3347, 0.7544, 0.4821], ["O", 0.862, 0.8268, 0.8556], ["O", 0.139, 0.6382, 0.4615], ["O", 0.58, 0.1648, 0.7268], ["O", 0.8206, 0.1547, 0.5694], ["Al", 0.3653, 0.4294, 0.5133], ["O", 0.5376, 0.5261, 0.663], ["O", 0.1517, 0.7878, 0.5499], ["O", 0.6275, 0.2801, 0.5622], ["O", 0.6188, 0.7127, 0.5586], ["O", 0.4331, 0.6245, 0.893], ["O", 0.8581, 0.3949, 0.5725], ["O", 0.9566, 0.7133, 0.7348], ["O", 0.2106, 0.9214, 0.6108], ["O", 0.0718, 0.8846, 0.6905], ["Ga", 0.987, 0.4463, 0.5428], ["O", 0.2284, 0.0481, 0.7634], ["Al", 0.1113, 0.2578, 0.6602], ["O", 0.7156, 0.1085, 0.7837], ["Al", 0.5085, 0.7552, 0.8117], ["O", 0.8478, 0.2421, 0.8493], ["Al", 0.9296, 0.8493, 0.7093], ["O", 0.0335, 0.5882, 0.8115], ["O", 0.1019, 0.0837, 0.9752], ["Al", 0.2008, 0.4265, 0.5792], ["O", 0.3663, 0.3415, 0.0058], ["O", 0.9575, 0.5037, 0.4923], ["Ga", 0.0721, 0.7115, 0.7772], ["O", 0.8253, 0.4902, 0.8379], ["O", 0.2985, 0.8762, 0.7005], ["O", 0.2324, 0.0163, 0.8514], ["O", 0.0895, 0.3691, 0.8488], ["O", 0.5753, 0.8864, 0.7965], ["O", 0.6482, 0.3909, 0.7178], ["O", 0.8359, 0.5286, 0.9535], ["Ga", 0.3737, 0.2945, 0.6075], ["Ga", 0.2518, 0.0288, 0.7055], ["O", 0.6965, 0.896, 0.9449], ["O", 0.6226, 0.6206, 0.9806], ["O", 0.3042, 0.4956, 0.7021], ["O", 0.8025, 0.2989, 0.4907], ["Al", 0.0129, 0.0778, 0.9223], ["Al", 0.2171, 0.9161, 0.896], ["Ga", 0.0852, 0.9732, 0.6422], ["Ga", 0.0146, 0.8042, 0.8698], ["Ga", 0.3915, 0.0349, 0.5505], ["Al", 0.5256, 0.2169, 0.9146], ["O", 0.8968, 0.488, 0.7337], ["O", 0.3225, 0.701, 0.6549], ["O", 0.6318, 0.1343, 0.4669], ["O", 0.0054, 0.0021, 0.5164], ["Al", 0.1298, 0.9991, 0.8065], ["O", 0.915, 0.8638, 0.977], ["Ga", 0.6827, 0.7983, 0.685], ["O", 0.5496, 0.1588, 0.9646], ["Ga", 0.5985, 0.6459, 0.5063], ["Ga", 0.9253, 0.4808, 0.7917], ["O", 0.2285, 0.0582, 0.5441]]}, "structure_after_r2scan": {"lattice_angstrom": [[11.361, 0.0, 0.0], [0.0, 11.361, 0.0], [0.0, 0.0, 31.865]], "sites_fractional": [["Ge", 0.9862, 0.9823, 0.4583], ["Ge", 0.2631, 0.2725, 0.4358], ["Ge", 0.0269, 0.5385, 0.4458], ["Ge", 0.2471, 0.7336, 0.4372], ["Ge", 0.5186, 0.0366, 0.4524], ["Ge", 0.7367, 0.2373, 0.4467], ["Ge", 0.5052, 0.5179, 0.4404], ["Ge", 0.7744, 0.7656, 0.447], ["Ge", 0.1189, 0.3862, 0.3999], ["Ge", 0.3853, 0.131, 0.4004], ["Ge", 0.1293, 0.8886, 0.4063], ["Ge", 0.3727, 0.6202, 0.3933], ["Ge", 0.6304, 0.3777, 0.4025], ["Ge", 0.8798, 0.1223, 0.407], ["Ge", 0.6239, 0.8814, 0.4089], ["Ge", 0.8805, 0.6329, 0.401], ["Ge", 0.998, 0.2489, 0.3584], ["Ge", 0.2539, 0.0049, 0.3579], ["Ge", 0.006, 0.7595, 0.3577], ["Ge", 0.2454, 0.4965, 0.353], ["Ge", 0.5062, 0.2557, 0.3559], ["Ge", 0.7505, 0.9997, 0.3597], ["Ge", 0.5062, 0.7567, 0.3577], ["Ge", 0.7548, 0.5037, 0.3574], ["Ge", 0.125, 0.125, 0.312], ["Ge", 0.375, 0.375, 0.312], ["Ge", 0.125, 0.625, 0.312], ["Ge", 0.375, 0.875, 0.312], ["Ge", 0.625, 0.125, 0.312], ["Ge", 0.875, 0.375, 0.312], ["Ge", 0.625, 0.625, 0.312], ["Ge", 0.875, 0.875, 0.312], ["Ge", 0.0, 0.0, 0.2674], ["Ge", 0.25, 0.25, 0.2674], ["Ge", 0.0, 0.5, 0.2674], ["Ge", 0.25, 0.75, 0.2674], ["Ge", 0.5, 0.0, 0.2674], ["Ge", 0.75, 0.25, 0.2674], ["Ge", 0.5, 0.5, 0.2674], ["Ge", 0.75, 0.75, 0.2674], ["Ge", 0.125, 0.375, 0.2228], ["Ge", 0.375, 0.125, 0.2228], ["Ge", 0.125, 0.875, 0.2228], ["Ge", 0.375, 0.625, 0.2228], ["Ge", 0.625, 0.375, 0.2228], ["Ge", 0.875, 0.125, 0.2228], ["Ge", 0.625, 0.875, 0.2228], ["Ge", 0.875, 0.625, 0.2228], ["Ge", 0.0, 0.25, 0.1783], ["Ge", 0.25, 0.0, 0.1783], ["Ge", 0.0, 0.75, 0.1783], ["Ge", 0.25, 0.5, 0.1783], ["Ge", 0.5, 0.25, 0.1783], ["Ge", 0.75, 0.0, 0.1783], ["Ge", 0.5, 0.75, 0.1783], ["Ge", 0.75, 0.5, 0.1783], ["Ge", 0.125, 0.125, 0.1337], ["Ge", 0.375, 0.375, 0.1337], ["Ge", 0.125, 0.625, 0.1337], ["Ge", 0.375, 0.875, 0.1337], ["Ge", 0.625, 0.125, 0.1337], ["Ge", 0.875, 0.375, 0.1337], ["Ge", 0.625, 0.625, 0.1337], ["Ge", 0.875, 0.875, 0.1337], ["Ge", 0.0023, 0.0006, 0.0876], ["Ge", 0.2501, 0.2453, 0.087], ["Ge", 0.9965, 0.4966, 0.0894], ["Ge", 0.2509, 0.7522, 0.0897], ["Ge", 0.4927, 0.0059, 0.0862], ["Ge", 0.749, 0.2486, 0.0852], ["Ge", 0.5062, 0.4953, 0.0876], ["Ge", 0.7447, 0.7537, 0.0939], ["Ge", 0.1068, 0.36, 0.0426], ["Ge", 0.3771, 0.137, 0.0358], ["Ge", 0.1398, 0.8835, 0.0439], ["Ge", 0.3793, 0.63, 0.0465], ["Ge", 0.634, 0.381, 0.0372], ["Ge", 0.8637, 0.1077, 0.0401], ["Ge", 0.6266, 0.8733, 0.0478], ["Ge", 0.8706, 0.6335, 0.0525], ["Ge", 0.0077, 0.2056, 0.9955], ["Ge", 0.2341, 0.0152, 0.9896], ["Ge", 0.9953, 0.7604, 0.0127], ["Ge", 0.265, 0.4746, 0.0133], ["Ge", 0.4932, 0.2834, 0.9881], ["Ge", 0.7726, 0.9415, 0.9971], ["Ge", 0.5254, 0.7328, 0.0037], ["Ge", 0.7477, 0.5413, 0.9996], ["O", 0.2106, 0.3056, 0.6219], ["O", 0.4387, 0.4224, 0.8461], ["Ga", 0.2334, 0.7649, 0.6064], ["Al", 0.7823, 0.763, 0.5526], ["O", 0.3286, 0.3155, 0.5479], ["Al", 0.8696, 0.4026, 0.6309], ["O", 0.482, 0.5025, 0.7628], ["O", 0.5924, 0.6496, 0.4501], ["O", 0.4674, 0.8, 0.9597], ["Al", 0.9818, 0.5795, 0.9422], ["Ga", 0.192, 0.7579, 0.6909], ["O", 0.4827, 0.3032, 0.6586], ["O", 0.9719, 0.2347, 0.9421], ["Al", 0.9853, 0.633, 0.6146], ["O", 0.4623, 0.9387, 0.592], ["Al", 0.1265, 0.9489, 0.5572], ["O", 0.2784, 0.9732, 0.9393], ["O", 0.4982, 0.5139, 0.5018], ["O", 0.5541, 0.7954, 0.6502], ["O", 0.8424, 0.7908, 0.6727], ["O", 0.1034, 0.3321, 0.5483], ["Ga", 0.5598, 0.486, 0.8125], ["O", 0.1016, 0.7112, 0.64], ["O", 0.3739, 0.6798, 0.8095], ["Ga", 0.6049, 0.0225, 0.7646], ["O", 0.2055, 0.6889, 0.7434], ["O", 0.8667, 0.9765, 0.7314], ["O", 0.2587, 0.4658, 0.7796], ["O", 0.7556, 0.7066, 0.5002], ["Al", 0.3451, 0.5981, 0.7586], ["Ga", 0.7599, 0.1269, 0.8591], ["O", 0.6615, 0.2493, 0.878], ["O", 0.8544, 0.0427, 0.8973], ["O", 0.0673, 0.1678, 0.8745], ["O", 0.0087, 0.9964, 0.5941], ["Al", 0.4729, 0.2076, 0.7026], ["Al", 0.6927, 0.2957, 0.7502], ["O", 0.2546, 0.5262, 0.533], ["O", 0.8872, 0.6841, 0.5786], ["O", 0.6479, 0.0061, 0.8707], ["Ga", 0.74, 0.6467, 0.8587], ["O", 0.9984, 0.3463, 0.7827], ["O", 0.9682, 0.314, 0.6602], ["Ga", 0.5042, 0.7816, 0.594], ["O", 0.5909, 0.9164, 0.7157], ["O", 0.4367, 0.1196, 0.88], ["Ga", 0.5759, 0.5695, 0.7216], ["O", 0.073, 0.5208, 0.5893], ["O", 0.4577, 0.834, 0.8652], ["Ga", 0.3768, 0.5525, 0.6551], ["O", 0.2774, 0.2398, 0.8241], ["O", 0.0025, 0.653, 0.8928], ["O", 0.7091, 0.6606, 0.7143], ["O", 0.6492, 0.4895, 0.8742], ["O", 0.4543, 0.0046, 0.5012], ["Ga", 0.2739, 0.4064, 0.8335], ["O", 0.6645, 0.7441, 0.8984], ["O", 0.132, 0.3268, 0.7122], ["Ga", 0.8728, 0.0995, 0.7656], ["Al", 0.3413, 0.1603, 0.7833], ["O", 0.629, 0.0854, 0.6406], ["Ga", 0.4991, 0.4748, 0.8978], ["Al", 0.4849, 0.0488, 0.6314], ["Ga", 0.751, 0.8969, 0.8969], ["O", 0.348, 0.4673, 0.6075], ["O", 0.7305, 0.3376, 0.6398], ["Al", 0.8882, 0.0204, 0.5585], ["O", 0.2144, 0.7734, 0.8772], ["O", 0.0615, 0.6586, 0.9789], ["O", 0.4684, 0.085, 0.7955], ["O", 0.6729, 0.368, 0.7996], ["Al", 0.7426, 0.3711, 0.8516], ["O", 0.8876, 0.8644, 0.4635], ["Al", 0.8618, 0.6252, 0.7033], ["Al", 0.2621, 0.3837, 0.7335], ["O", 0.3646, 0.7166, 0.5741], ["Ga", 0.2612, 0.6879, 0.5259], ["Ga", 0.5028, 0.9927, 0.8459], ["O", 0.145, 0.1111, 0.6724], ["O", 0.4581, 0.6943, 0.7306], ["O", 0.056, 0.9306, 0.9006], ["Al", 0.0826, 0.5338, 0.8685], ["Ga", 0.9633, 0.3445, 0.7245], ["O", 0.1814, 0.192, 0.4731], ["Ga", 0.1002, 0.3097, 0.9093], ["O", 0.6184, 0.647, 0.8162], ["O", 0.3561, 0.2534, 0.7375], ["O", 0.2525, 0.2624, 0.9119], ["Al", 0.5157, 0.7587, 0.9107], ["O", 0.421, 0.1495, 0.5954], ["Ga", 0.6878, 0.1943, 0.6073], ["Ga", 0.4538, 0.8252, 0.6981], ["O", 0.2369, 0.5412, 0.8645], ["O", 0.3561, 0.3773, 0.4625], ["O", 0.0121, 0.1093, 0.798], ["Ga", 0.1987, 0.2164, 0.5281], ["Al", 0.0088, 0.2516, 0.829], ["O", 0.4059, 0.081, 0.6802], ["Al", 0.773, 0.2911, 0.5441], ["Al", 0.3188, 0.6708, 0.8627], ["Al", 0.6066, 0.3992, 0.6633], ["O", 0.0665, 0.4639, 0.9227], ["O", 0.0716, 0.858, 0.8098], ["O", 0.7867, 0.9119, 0.5568], ["O", 0.8959, 0.5501, 0.6526], ["Al", 0.2846, 0.1589, 0.8737], ["O", 0.8372, 0.2411, 0.7366], ["O", 0.504, 0.3487, 0.932], ["O", 0.3363, 0.7555, 0.4823], ["O", 0.843, 0.7974, 0.859], ["O", 0.1396, 0.6398, 0.4627], ["O", 0.5962, 0.1786, 0.7333], ["O", 0.8232, 0.1578, 0.5706], ["Al", 0.3669, 0.4329, 0.5133], ["O", 0.539, 0.5393, 0.6624], ["O", 0.1541, 0.7924, 0.5508], ["O", 0.6314, 0.2857, 0.5649], ["O", 0.6192, 0.7165, 0.5604], ["O", 0.4378, 0.6261, 0.8982], ["O", 0.8633, 0.3962, 0.574], ["O", 0.9592, 0.7234, 0.7362], ["O", 0.2151, 0.9259, 0.6117], ["O", 0.0775, 0.8915, 0.6915], ["Ga", 0.9905, 0.4499, 0.5434], ["O", 0.2324, 0.056, 0.7643], ["Al", 0.1159, 0.2642, 0.6616], ["O", 0.7339, 0.0946, 0.7965], ["Al", 0.5096, 0.7596, 0.8146], ["O", 0.8592, 0.2628, 0.8459], ["Al", 0.9344, 0.8595, 0.71], ["O", 0.045, 0.5995, 0.8136], ["O", 0.0926, 0.0822, 0.9724], ["Al", 0.2048, 0.4306, 0.5797], ["O", 0.3533, 0.3701, 0.9908], ["O", 0.9578, 0.506, 0.4931], ["Ga", 0.078, 0.7196, 0.7776], ["O", 0.8348, 0.5101, 0.8387], ["O", 0.3039, 0.8844, 0.7023], ["O", 0.2338, 0.0172, 0.851], ["O", 0.0923, 0.3789, 0.8513], ["O", 0.5657, 0.8922, 0.7986], ["O", 0.6531, 0.4105, 0.7153], ["O", 0.8388, 0.5349, 0.9552], ["Ga", 0.3766, 0.2996, 0.6092], ["Ga", 0.2593, 0.0376, 0.7065], ["O", 0.6987, 0.9336, 0.9504], ["O", 0.6211, 0.6221, 0.9822], ["O", 0.3153, 0.5025, 0.7048], ["O", 0.8012, 0.2994, 0.4914], ["Al", 0.998, 0.078, 0.9132], ["Al", 0.2117, 0.9154, 0.8949], ["Ga", 0.0911, 0.9796, 0.6428], ["Ga", 0.0053, 0.8016, 0.868], ["Ga", 0.3954, 0.0405, 0.5514], ["Al", 0.5427, 0.2028, 0.9091], ["O", 0.9003, 0.4985, 0.7352], ["O", 0.3213, 0.7067, 0.6553], ["O", 0.6308, 0.1372, 0.4675], ["O", 0.0073, 0.0039, 0.5166], ["Al", 0.131, 0.0063, 0.8067], ["O", 0.8977, 0.8531, 0.9833], ["Ga", 0.6874, 0.8102, 0.6863], ["O", 0.5507, 0.157, 0.9617], ["Ga", 0.599, 0.6487, 0.5075], ["Ga", 0.9348, 0.4929, 0.7934], ["O", 0.2321, 0.063, 0.5454]]}, "definitions": "The barrier for holes is the channel's valence edge less the insulator's, and that for electrons is the insulator's conduction edge less the channel's. By our own rule, the glass's valence edge passes over one filled level for every 20 anions, which in oxides usually puts it 0.2 to 0.7 eV under the highest, and with nitrogen can put it further. Its conduction edge passes over up to as many empty levels that are spread over fewer than ten atoms.", "run_times": ["r²SCAN and HSE06 on the channel's crystal in our DFT code (8 atoms): 44 s on 16 vCPUs (Intel Xeon).", "melt, quench and vibrations of the glass with PET-MAD, 6 runs (125 atoms): 2,563 to 3,198 s each on 4 vCPUs (AMD EPYC).", "r²SCAN relaxation of the glass in our DFT code, 6 runs (125 atoms): 83 to 258 s each on 16 vCPUs (AMD EPYC).", "levels of the glass in our DFT code, once with HSE06 and twice with dielectric-dependent PBE0, 6 runs (125 atoms): 264 to 330 s each on 16 vCPUs (AMD EPYC).", "melt and quench of the insulator on the channel with PET-MAD, 10 runs (254 atoms): 1,251 to 1,963 s each on 16 vCPUs (AMD EPYC).", "r²SCAN relaxation of the stack in our DFT code, 10 runs (254 atoms): 256 to 722 s each on 16 vCPUs (AMD EPYC, Intel Xeon)."]}